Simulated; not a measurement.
{"formula": "Rb2CuVS4", "space_group": "Fddd", "property": "Seebeck coefficient against doping and temperature", "of": {"carriers": "electrons"}, "method": {"name": "Boltzmann equation at a constant relaxation time, on HSE06's bands with spin–orbit coupling, as our own script fitted them to its levels and r²SCAN's", "program": "The DFT code and BoltzTraP2 26.3.1", "known_error": "In our only tests with gaps over 1 eV in r²SCAN, on three oxides and TiCoSb, whose gaps reach 2.2 eV, it fell short of all 14 measured coefficients, typically by a third."}, "notes": ["BoltzTraP2 interpolated the bands from 104 k-points that symmetry leaves distinct, and misses further points near the edges by about 3 meV.", "Each mass is that of one parabolic band with as many electrons and the same conductivity or Seebeck coefficient.", "The values without an axis are for grains of all orientations side by side.", "While one sign of carrier conducts, the coefficient depends on how the relaxation time changes with energy, and not on its length. The second set of values has scattering in proportion to the density of states, which in doped crystals missed measurements by more, nearly always falling short, and sometimes had the wrong sign.", "Doping only moves the Fermi level in the static crystal's bands, which is crude at 10²¹ per cm³. Phonon drag and polarons are left out, and whether the crystal can be so doped or so heated isn't calculated.", "The remaining notes are on the crystal's structure and ground state.", "r²SCAN+rVV10 puts Cu's and Ag's filled d levels too high, so such a compound's gap is typically 0.6 to 1.1 eV too narrow, and can close."], "caution": "Some of these results are doubtful; see the notes after them.", "values": {"net_doping_per_cm3": [1e+18, 1e+19, 1e+20, 1e+21], "seebeck_coefficient_microvolt_per_K": {"300 K": [-689, -491, -293, -100], "600 K": [-748, -550, -351, -155], "900 K": [-784, -586, -388, -191]}, "seebeck_coefficient_with_scattering_by_density_of_states_microvolt_per_K": {"300 K": [-665, -467, -271, -75], "600 K": [-714, -516, -317, -114], "900 K": [-746, -548, -350, -150]}, "seebeck_coefficient_by_axis_microvolt_per_K": {"a": {"300 K": [-690, -492, -294, -105], "600 K": [-756, -557, -359, -164], "900 K": [-791, -593, -394, -198]}, "b": {"300 K": [-702, -503, -305, -102], "600 K": [-744, -546, -347, -143], "900 K": [-775, -577, -378, -179]}, "c": {"300 K": [-663, -464, -266, -63], "600 K": [-717, -519, -320, -126], "900 K": [-766, -568, -370, -179]}}, "conductivity_over_relaxation_time_1e18_per_ohm_m_s": {"300 K": [0.0086, 0.086, 0.86, 8.9], "600 K": [0.0078, 0.078, 0.78, 7.2], "900 K": [0.0062, 0.062, 0.61, 5.6]}, "conductivity_over_relaxation_time_by_axis_1e18_per_ohm_m_s": {"a": {"300 K": [0.015, 0.15, 1.5, 16], "600 K": [0.014, 0.14, 1.4, 13], "900 K": [0.012, 0.12, 1.2, 11]}, "b": {"300 K": [0.0069, 0.07, 0.71, 8.1], "600 K": [0.0066, 0.066, 0.66, 6.1], "900 K": [0.005, 0.05, 0.5, 4.5]}, "c": {"300 K": [0.0037, 0.037, 0.37, 2.9], "600 K": [0.0026, 0.026, 0.26, 2.1], "900 K": [0.0019, 0.019, 0.18, 1.6]}}, "fermi_level_above_the_conduction_band_bottom_eV": {"300 K": [-0.15, -0.08, -0.02, 0.07], "600 K": [-0.34, -0.22, -0.1, 0.04], "900 K": [-0.56, -0.38, -0.2, 0.0]}, "conductivity_mass_in_electron_masses": {"300 K": [3.3, 3.3, 3.3, 3.2], "600 K": [3.6, 3.6, 3.6, 3.9], "900 K": [4.6, 4.6, 4.6, 5.1]}, "seebeck_mass_in_electron_masses": {"300 K": [4.6, 4.5, 4.5, 3.6], "600 K": [3.6, 3.6, 3.5, 3.2], "900 K": [3.2, 3.2, 3.1, 3.0]}, "highest_power_factor_over_relaxation_time_1e10_W_per_m_K2_s": {"300 K": 11, "600 K": 18, "900 K": 20}, "doping_at_that_power_factor_per_cm3": {"300 K": 4e+20, "600 K": 7e+20, "900 K": 1e+21}, "seebeck_coefficient_at_that_power_factor_microvolt_per_K": {"300 K": -165, "600 K": -180, "900 K": -191}, "gap_of_these_bands_eV": 2.32}, "structure": {"origin_choice": 2, "cell": {"a": 5.405, "b": 13.221, "c": 23.186}, "sites": [["Rb", "16g", 0.125, 0.125, 0.4462], ["Cu", "8a", 0.125, 0.125, 0.125], ["V", "8b", 0.125, 0.125, 0.625], ["S", "32h", 0.1073, 0.2801, 0.9286]], "relaxed_in": "r²SCAN+rVV10", "starting_structure": "a measured one from the Crystallography Open Database"}, "ground_state": {"method": "r²SCAN+rVV10", "program": "dft", "energy_above_hull_meV_per_atom": 0, "magnetic_order": "none"}, "notes_on_the_results": {"notes": ["The bands are r²SCAN's, corrected by a fit to HSE06's own levels at 48 k-points. Near the edges the fit misses a point that is left out of it by about 10 meV, on average.", "The bands have a gap of 2.32 eV, against a gap of 1.46 eV in r²SCAN with spin–orbit coupling.", "Within 0.3 eV of their bottom, the conduction bands have minima at Γ (one valley), at the zone-boundary point k = (0, 0, 1) (one valley, 0.02 eV higher), at Γ (one valley, 0.13 eV higher), at the zone-boundary point k = (0, 0, 1) (one valley, 0.20 eV higher) and further off at other points. Here k is in the reciprocal axes of the conventional cell. Near the conduction band's bottom the fit misses one of HSE06's own levels by 34 meV, so a valley there may be only the fit's, and the electrons' masses and coefficients may be well off. Valleys with a barrier of under 15 meV between them count as one.", "The highest power factor is sought among the dopings of 10¹⁷ to 10²¹ per cm³ that give the coefficient the carriers' own sign, and leave the Fermi level within 0.5 eV of the gap. At 900 K it is still rising at one of those limits."]}, "run_times": {"this_property": ["r²SCAN single point (16 atoms, 20 k-points): 7 s on 4 vCPUs (AMD EPYC).", "r²SCAN single point (16 atoms, 160 k-points): 9 s on 16 vCPUs (AMD EPYC).", "r²SCAN single point with band energies (16 atoms, 20 k-points, bands at 44 k-points): 10 s on 16 vCPUs (AMD EPYC).", "r²SCAN single point with band energies, 3 runs (16 atoms, 20 k-points): from 7 s (bands at 7 k-points) to 11 s (bands at 29 k-points) on 4 vCPUs (AMD EPYC), summing to 25 s.", "r²SCAN+SOC single point with band energies, 4 runs (16 atoms, 20 k-points): from 13 s (bands at 6 k-points) to 2.0 min (bands at 90 k-points) on 16 vCPUs (Intel Xeon), summing to 3.2 min.", "Gaussian-process model of a hybrid's correction to the bands, 4 runs: 1 to 2 s each on 4 vCPUs (AMD EPYC), summing to 5 s.", "HSE06+SOC single point with band energies, 4 runs (16 atoms, 12 k-points, light settings): from 2.6 min (bands at 12 k-points) to 3.5 min (bands at 9 k-points) on 32 vCPUs (Intel Xeon), summing to 12 min.", "BoltzTraP2, band interpolation and Boltzmann transport (16 atoms, 16 bands, 104 irreducible k-points): 3 s on 4 vCPUs (AMD EPYC).", "BoltzTraP2, band interpolation and search for valleys (16 atoms, 16 bands, 104 irreducible k-points): 2 s on 4 vCPUs (AMD EPYC).", "Together these used 7.3 vCPU-hours."]}}